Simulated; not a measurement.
{"formula": "K3La3HfS8", "space_group": "R-3m", "property": "spin–orbit splittings at the band edges", "method": {"name": "r²SCAN with spin–orbit coupling", "program": "dft", "known_error": "In our tests on 11 semiconductors with no atom heavier than tellurium, r²SCAN's split-off energies were typically 5% under the measured ones (in Carrier and Wei, arXiv:cond-mat/0403409), while its gaps are usually too narrow, and its spin splittings have had only one test against measurement (Sakano et al., arXiv:1205.3005)."}, "notes": ["The bands, and so the gap, were made self-consistent with spin–orbit coupling, with no atom moved.", "The crystal has an inversion, which with time reversal keeps every level twofold, so no band's spins are split.", "The remaining notes are on the crystal's structure and ground state.", "The gap in r²SCAN+rVV10 is typically 20 to 30% too narrow, by our tests."], "structure": {"cell": {"a": 8.288, "c": 22.039}, "sites": [["K", "9d", 0.5, 0, 0.5], ["La", "9e", 0.5, 0, 0], ["Hf", "3a", 0, 0, 0], ["S", "6c", 0, 0, 0.262], ["S", "18h", 0.1501, 0.8499, 0.0653]], "relaxed_in": "r²SCAN+rVV10", "starting_structure": "a calculated one from the Alexandria database"}, "values": {"r²SCAN_gap_without_the_coupling_eV": 2.52, "r²SCAN_gap_with_the_coupling_eV": 2.47, "valence_top_at": "Γ", "conduction_bottom_at": "Γ", "valence_spin_splitting_meV": 0, "valence_spin_splitting_coefficient_α_eV_Å": 0, "conduction_spin_splitting_meV": 0, "conduction_spin_splitting_coefficient_α_eV_Å": 0}, "ground_state": {"method": "r²SCAN+rVV10", "program": "dft", "energy_above_hull_meV_per_atom": 32, "magnetic_order": "none"}, "notes_on_the_results": {"notes": ["Without the coupling, neither edge is a threefold level that lies clear of the other bands, so no split-off energy is given."]}, "run_times": {"this_property": ["r²SCAN single point, 2 runs (15 atoms): 5 s (25 k-points) and 9 s (108 k-points) on 4 vCPUs (AMD EPYC).", "r²SCAN single point with band energies (15 atoms, 25 k-points, bands at 35 k-points): 11 s on 16 vCPUs (Intel Xeon).", "r²SCAN single point with band energies (15 atoms, 25 k-points, bands at 3 k-points): 5 s on 4 vCPUs (AMD EPYC).", "r²SCAN+SOC single point with band energies (15 atoms, 25 k-points, with a search for the band edges over many further k-points): 15 s on 16 vCPUs (Intel Xeon).", "Together these used 8.2 vCPU-minutes."]}}